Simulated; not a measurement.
{"material": "amorphous SiO₂/largely crystalline HfO₂ with an oxide layer of 75% Sn and 25% Nd", "family": "dipole layers between amorphous silica and largely crystalline hafnia", "design": {"dopant": "Sn", "codopant": "Nd", "share": 25}, "added_cations_1e14_per_cm2": {"Nd": 1.81, "Sn": 5.44}, "method": "Learned potentials made this structure. NEP89 quenched the two films, and PET-MAD relaxed them, and then, with every mass set to 25 u, melted the middle of the stack at 5000 K, held it at 3200 K for 4.5 ps, cooled it to 1400 K in 9 ps and then to 100 K, and relaxed it. r²SCAN in our DFT code at 500 eV (PAW, Γ point, dipole correction) then relaxed it for up to 12 steps, towards 0.12 eV/Å. Atoms tagged 0 stayed where the potentials put them, and those tagged 2 moved as one body. The undoped stacks' and crystalline oxides' values were calculated beforehand in our DFT code, with the same PAW files. A threshold shift is the vacuum step of a blank, which is the same stack with a layer of HfO₂, less this stack's. The learned potential is poor for open 4f shells, so it melted La in place of Nd, and only the DFT relaxation tells the two apart. There Nd is trivalent, with its 4f electrons held in the core, so their levels are left out of the gap.", "check_against_measurements": "This method missed its check: for six elements, differences between mean shifts were 0.32 V off, where 0.25 was allowed and predicting no change gives 0.44. That supports a large change's direction, and not its size. The other quantities are unchecked. No measured shift was compared for Nd. No measured shift was compared for Sn.", "limits": "There is no silicon channel, gate metal or fixed charge, and the layer was put at the interface by hand. The potentials have no explicit long-range electrostatics. PET-MAD's energies favour large dipoles more than r²SCAN's do, so it probably exaggerates differences between layers. The slab's free faces can set its gap. The melt's height is fixed by an assumed volume for each oxide, which the added thickness mostly repeats.", "note": "This is one small glass. Its step scatters from glass to glass by 0.6 to 1.2 V, depending on the layer, so only the mean of many is a prediction. A state's shares are as our DFT code divides it among the atoms, and another division would give other shares.", "caution": "Some of these results are doubtful; see the notes after them.", "zero_of_the_shifts": "The blank only adds HfO₂ to HfO₂, which should shift nothing, yet its vacuum step lies 0.26 ± 0.05 V from that of the stack with no layer, for an unknown cause. So the zero of these shifts is unsure by about that much, and those from the blank were mostly more negative than the measured ones. This layer's mean shift is negative from the blank and positive from the stack with no layer, so the calculation doesn't show which way it moves a threshold.", "threshold_shift_of_all_cells_V": {"mean": -0.174, "standard_error": 0.07, "cells": 122, "mean_from_the_stack_with_no_layer": 0.072}, "r2SCAN": {"vacuum_step_hafnia_less_silica_eV": 0.013, "slab_gap_eV": 1.997, "highest_filled_state_shares": {"Si": 0.0, "O": 0.96, "Hf": 0.04, "Sn": 0.0, "Nd": 0.0}, "lowest_empty_state_shares": {"Si": 0.02, "O": 0.59, "Hf": 0.03, "Sn": 0.35, "Nd": 0.02}, "threshold_shift_V": -1.614, "largest_force_left_eV_per_angstrom": 0.076, "dopants": {"Nd": {"effective_coordination_number": 5.08, "oxygen_bond_angstrom": 2.372, "share_of_its_oxygens_on_Si": 0.1, "share_of_its_oxygens_on_Hf": 0.5}, "Sn": {"effective_coordination_number": 4.63, "oxygen_bond_angstrom": 1.999, "share_of_its_oxygens_on_Si": 0.19, "share_of_its_oxygens_on_Hf": 0.52}}, "Si_O_Si_bridges": 45, "oxygens_on_one_Si": 6, "O_O_bonds": 0}, "structure_from_the_learned_potentials": {"cell_angstrom": [10.5, 10.5, 29.0], "elements": "Si Si Si Si O Si O O O O O O O O Si O Si O O O O Si Si O Si O Si Si O Si O Si O O Si O O Si Si O Si O O O Si O Si O O O O O O O O Si O O O Si O O O O O O Si O O O Si O O O O Hf Hf Hf O O Hf O Hf O Hf O O Hf O O Hf Hf O O Hf Hf O O Hf Hf O O O O Hf O O Hf O Hf O O Hf O O O O O O O Hf O O O O Hf Hf O O O O O Hf Hf O O O O O O O O Hf Hf Sn Sn O O Sn Sn O O O Sn Nd O O O Sn O O O Nd O O O O", "tags": "10110101010010101001100110010000001010010001110011011111001011010101111012222222211112211112212111111122111221212121221211121121221112221212222211111111111111111111111", "positions_angstrom": [[6.236, 0.995, 12.98], [0.029, 0.477, 6.074], [4.3, 1.237, 10.784], [1.43, 1.106, 9.739], [0.359, 4.674, 5.435], [9.515, 2.599, 10.821], [9.82, 3.483, 7.457], [9.209, 1.172, 11.579], [0.684, 6.24, 7.645], [7.002, 10.449, 11.966], [0.181, 1.954, 5.423], [3.672, 9.9, 7.727], [10.124, 7.523, 9.904], [10.15, 7.222, 5.446], [4.459, 3.911, 9.345], [7.643, 7.976, 5.524], [10.319, 6.157, 9.018], [6.54, 6.491, 7.322], [8.519, 3.264, 5.154], [4.933, 0.038, 9.883], [1.103, 8.326, 11.952], [5.299, 6.483, 8.334], [2.772, 0.63, 7.125], [7.126, 2.358, 13.117], [8.421, 10.268, 11.249], [7.267, 3.893, 7.377], [9.726, 9.904, 8.595], [2.016, 4.971, 10.858], [4.418, 3.445, 7.826], [9.18, 8.419, 5.951], [9.658, 9.838, 5.275], [4.358, 3.107, 6.255], [4.987, 6.878, 5.243], [2.139, 1.494, 8.353], [9.268, 5.006, 12.928], [1.559, 10.446, 6.283], [3.483, 8.293, 12.91], [0.732, 6.16, 6.015], [6.57, 6.749, 5.734], [5.2, 7.997, 8.951], [3.713, 6.039, 5.906], [9.44, 8.628, 7.57], [3.912, 6.239, 7.51], [4.913, 2.649, 10.243], [4.218, 9.273, 9.159], [2.712, 6.381, 11.24], [8.556, 4.02, 8.332], [9.779, 0.637, 7.519], [4.76, 1.156, 12.318], [9.83, 6.402, 12.315], [2.232, 6.563, 5.513], [0.456, 2.321, 10.153], [5.38, 5.272, 9.431], [9.122, 8.964, 11.918], [8.471, 3.114, 9.685], [10.144, 7.778, 11.525], [7.074, 5.351, 5.084], [8.817, 5.601, 8.654], [9.582, 3.676, 12.014], [9.993, 3.36, 5.846], [0.606, 5.187, 10.073], [2.664, 1.069, 10.804], [3.708, 4.437, 5.558], [0.582, 10.199, 9.513], [3.584, 1.677, 6.166], [2.775, 5.474, 15.107], [7.146, 3.866, 5.752], [2.957, 4.224, 9.812], [3.081, 8.757, 10.219], [8.471, 10.051, 9.632], [2.635, 7.964, 11.56], [5.812, 2.971, 5.522], [1.097, 8.023, 15.379], [0.741, 6.635, 23.864], [7.744, 6.634, 23.856], [4.244, 0.016, 22.386], [5.993, 2.68, 23.486], [7.744, 0.018, 22.388], [5.994, 4.151, 22.094], [9.496, 6.679, 21.901], [9.493, 2.68, 23.493], [9.116, 7.45, 15.89], [4.297, 5.791, 16.476], [9.825, 9.921, 17.905], [4.586, 8.982, 17.87], [5.995, 6.678, 21.901], [9.494, 4.151, 22.102], [7.366, 3.399, 17.71], [3.046, 5.339, 17.98], [6.088, 2.8, 19.262], [9.555, 9.121, 19.769], [7.744, 5.266, 22.383], [7.74, 3.828, 23.914], [1.306, 1.766, 17.95], [0.744, 5.268, 22.389], [9.84, 1.674, 18.433], [5.695, 6.734, 17.893], [5.98, 8.949, 19.366], [4.383, 4.022, 19.041], [2.439, 0.9, 19.624], [0.366, 6.436, 18.2], [7.966, 10.488, 20.254], [2.49, 1.431, 21.904], [2.492, 9.404, 22.102], [6.833, 0.299, 16.2], [0.503, 0.403, 20.108], [2.867, 10.291, 17.86], [0.742, 0.018, 22.389], [5.995, 1.428, 21.903], [6.254, 7.013, 19.863], [2.49, 6.682, 21.905], [9.099, 3.461, 19.077], [4.244, 5.266, 22.385], [7.684, 5.155, 13.138], [4.245, 6.633, 23.859], [5.402, 0.425, 17.693], [9.493, 9.402, 22.097], [4.244, 3.826, 23.912], [4.278, 0.248, 20.243], [5.994, 9.4, 22.097], [6.186, 0.731, 19.589], [0.722, 8.18, 20.138], [7.526, 5.424, 20.255], [0.743, 1.385, 23.864], [9.986, 4.586, 14.322], [9.398, 5.536, 19.429], [2.493, 2.68, 23.489], [3.1, 2.719, 19.509], [7.742, 9.076, 23.914], [0.74, 9.078, 23.915], [0.71, 5.224, 20.323], [3.461, 7.933, 19.091], [1.973, 6.756, 19.632], [2.492, 7.93, 23.49], [4.244, 9.075, 23.913], [0.744, 3.828, 23.916], [8.262, 5.309, 17.463], [7.744, 1.385, 23.863], [4.518, 5.571, 20.251], [4.243, 1.384, 23.858], [2.494, 4.152, 22.1], [9.493, 1.431, 21.907], [5.994, 7.928, 23.486], [9.492, 7.929, 23.487], [7.327, 6.946, 16.609], [2.188, 0.991, 16.317], [8.602, 10.478, 15.313], [3.433, 0.005, 15.134], [6.54, 4.003, 14.25], [2.86, 8.687, 14.729], [7.2, 2.802, 15.739], [1.851, 2.644, 15.09], [0.639, 0.25, 15.316], [10.018, 9.237, 16.007], [0.491, 5.693, 16.136], [9.699, 2.619, 16.689], [1.852, 4.117, 12.238], [4.706, 3.803, 13.648], [2.817, 3.884, 13.916], [5.341, 4.136, 17.23], [6.151, 5.799, 15.357], [5.999, 0.41, 14.45], [9.636, 2.075, 14.572], [6.573, 8.838, 16.57], [3.95, 7.814, 16.166], [7.776, 1.332, 17.924], [8.357, 7.552, 19.256]]}, "structure_after_r2SCAN": {"cell_angstrom": [10.5, 10.5, 29.0], "elements": "Si Si Si Si O Si O O O O O O O O Si O Si O O O O Si Si O Si O Si Si O Si O Si O O Si O O Si Si O Si O O O Si O Si O O O O O O O O Si O O O Si O O O O O O Si O O O Si O O O O Hf Hf Hf O O Hf O Hf O Hf O O Hf O O Hf Hf O O Hf Hf O O Hf Hf O O O O Hf O O Hf O Hf O O Hf O O O O O O O Hf O O O O Hf Hf O O O O O Hf Hf O O O O O O O O Hf Hf Sn Sn O O Sn Sn O O O Sn Nd O O O Sn O O O Nd O O O O", "tags": "10110101010010101001100110010000001010010001110011011111001011010101111012222222211112211112212111111122111221212121221211121121221112221212222211111111111111111111111", "positions_angstrom": [[6.185, 1.058, 12.91], [0.029, 0.477, 6.074], [4.242, 1.245, 10.764], [1.401, 1.107, 9.727], [0.359, 4.674, 5.435], [9.491, 2.602, 10.814], [9.82, 3.483, 7.457], [9.186, 1.181, 11.566], [0.684, 6.24, 7.645], [6.947, 10.489, 11.907], [0.181, 1.954, 5.423], [3.672, 9.9, 7.727], [10.113, 7.547, 9.876], [10.15, 7.222, 5.446], [4.436, 3.934, 9.334], [7.643, 7.976, 5.524], [10.307, 6.172, 9.009], [6.54, 6.491, 7.322], [8.519, 3.264, 5.154], [4.887, 0.036, 9.886], [1.073, 8.378, 11.908], [5.299, 6.483, 8.334], [2.772, 0.63, 7.125], [7.057, 2.428, 12.964], [8.38, 10.291, 11.231], [7.267, 3.893, 7.377], [9.726, 9.904, 8.595], [1.985, 4.991, 10.812], [4.418, 3.445, 7.826], [9.18, 8.419, 5.951], [9.658, 9.838, 5.275], [4.358, 3.107, 6.255], [4.987, 6.878, 5.243], [2.139, 1.494, 8.353], [9.161, 5.051, 12.817], [1.559, 10.446, 6.283], [3.491, 8.381, 12.788], [0.732, 6.16, 6.015], [6.57, 6.749, 5.734], [5.204, 8.001, 8.943], [3.713, 6.039, 5.906], [9.44, 8.628, 7.57], [3.912, 6.239, 7.51], [4.844, 2.66, 10.224], [4.206, 9.265, 9.148], [2.651, 6.4, 11.234], [8.556, 4.02, 8.332], [9.779, 0.637, 7.519], [4.694, 1.197, 12.287], [9.841, 6.43, 12.282], [2.232, 6.563, 5.513], [0.42, 2.318, 10.119], [5.384, 5.274, 9.429], [9.073, 8.976, 11.887], [8.446, 3.117, 9.678], [10.118, 7.815, 11.495], [7.074, 5.351, 5.084], [8.817, 5.601, 8.654], [9.593, 3.692, 11.99], [9.993, 3.36, 5.846], [0.566, 5.186, 10.051], [2.612, 1.058, 10.803], [3.708, 4.437, 5.558], [0.578, 10.191, 9.5], [3.584, 1.677, 6.166], [2.691, 5.644, 14.875], [7.146, 3.866, 5.752], [2.931, 4.297, 9.734], [3.019, 8.729, 10.123], [8.461, 10.072, 9.611], [2.598, 7.992, 11.5], [5.812, 2.971, 5.522], [1.074, 8.211, 15.176], [0.678, 6.653, 23.596], [7.681, 6.653, 23.589], [4.181, 0.034, 22.118], [5.93, 2.699, 23.219], [7.68, 0.036, 22.12], [5.93, 4.169, 21.826], [9.433, 6.698, 21.633], [9.43, 2.698, 23.226], [9.111, 7.557, 15.666], [4.328, 5.866, 16.205], [9.745, 9.95, 17.692], [4.515, 9.046, 17.72], [5.932, 6.697, 21.633], [9.431, 4.17, 21.835], [7.438, 3.434, 17.473], [3.086, 5.412, 17.698], [6.08, 2.866, 19.01], [9.501, 9.088, 19.528], [7.681, 5.284, 22.116], [7.676, 3.846, 23.646], [1.158, 1.795, 17.822], [0.681, 5.286, 22.122], [9.724, 1.651, 18.406], [5.631, 6.774, 17.662], [5.941, 8.973, 19.161], [4.396, 4.058, 18.738], [2.392, 0.947, 19.411], [0.374, 6.339, 17.916], [7.942, 10.539, 19.982], [2.427, 1.45, 21.636], [2.429, 9.422, 21.835], [6.803, 0.315, 16.07], [0.45, 0.356, 19.891], [2.778, 10.348, 17.623], [0.678, 0.036, 22.122], [5.932, 1.446, 21.636], [6.17, 7.028, 19.628], [2.427, 6.7, 21.638], [9.019, 3.482, 18.974], [4.18, 5.285, 22.117], [7.57, 5.199, 12.803], [4.182, 6.651, 23.592], [5.312, 0.479, 17.479], [9.43, 9.421, 21.83], [4.181, 3.844, 23.644], [4.216, 0.256, 19.966], [5.931, 9.418, 21.829], [6.142, 0.811, 19.361], [0.631, 8.088, 19.813], [7.486, 5.498, 19.994], [0.68, 1.404, 23.597], [9.714, 4.662, 14.286], [9.387, 5.535, 19.184], [2.43, 2.698, 23.222], [3.12, 2.731, 19.161], [7.679, 9.095, 23.646], [0.677, 9.096, 23.647], [0.684, 5.204, 20.07], [3.382, 7.989, 18.893], [1.959, 6.7, 19.347], [2.429, 7.949, 23.223], [4.181, 9.093, 23.646], [0.681, 3.846, 23.649], [8.284, 5.332, 17.235], [7.681, 1.403, 23.595], [4.447, 5.6, 19.983], [4.18, 1.402, 23.591], [2.43, 4.171, 21.833], [9.43, 1.449, 21.639], [5.931, 7.947, 23.219], [9.429, 7.947, 23.219], [7.378, 7.027, 16.53], [2.078, 1.119, 16.171], [8.524, 10.548, 15.041], [3.264, 0.218, 14.861], [6.539, 4.119, 14.094], [2.866, 8.851, 14.579], [7.249, 2.88, 15.499], [1.747, 2.821, 15.044], [0.514, 0.443, 15.163], [9.95, 9.373, 15.779], [0.446, 5.953, 15.791], [9.494, 2.653, 16.666], [1.837, 4.086, 12.146], [4.657, 3.904, 13.696], [2.766, 3.96, 13.844], [5.335, 4.18, 16.925], [6.235, 5.922, 15.162], [5.907, 0.473, 14.364], [9.505, 2.192, 14.523], [6.593, 8.88, 16.421], [3.952, 7.933, 15.956], [7.686, 1.33, 17.759], [8.304, 7.565, 18.841]]}, "notes_on_the_results": {"known_limit": "Where our DFT code holds a lanthanide's 4f shell in the core, it uses pslibrary's PAW files with an added f projector. That projector was set by agreement with VASP, so a repeat in VASP isn't wholly independent. "}, "run_times": ["melt and quench of 2 cells with the learned potential PET-MAD, 64 runs (167 atoms): 2,183 to 5,127 s each on 4 vCPUs (AMD EPYC, Intel Xeon).", "r²SCAN relaxation in our DFT code, 128 runs (167 atoms): 126 to 1,354 s each on 16 vCPUs (AMD EPYC, Intel Xeon).", "HSE06 single point in our DFT code, 3 runs (167 atoms): 932 to 1,155 s each on 16 vCPUs (Intel Xeon)."]}